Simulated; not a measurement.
{"material": "amorphous SiO₂/largely crystalline HfO₂ with an oxide layer of 75% Ti and 25% C", "family": "dipole layers between amorphous silica and largely crystalline hafnia", "design": {"dopant": "Ti", "codopant": "C", "share": 25}, "added_cations_1e14_per_cm2": {"C": 1.81, "Ti": 5.44}, "method": "Learned potentials made this structure. NEP89 quenched the two films, and PET-MAD relaxed them, and then, with every mass set to 25 u, melted the middle of the stack at 5000 K, held it at 3200 K for 4.5 ps, cooled it to 1400 K in 9 ps and then to 100 K, and relaxed it. r²SCAN at 500 eV (PAW, Γ point, dipole correction) then relaxed it for up to 12 steps, towards 0.12 eV/Å. Atoms tagged 0 stayed where the potentials put them, and those tagged 2 moved as one body. The undoped stacks' and crystalline oxides' values were calculated beforehand in the DFT code, with the same PAW files. A threshold shift is the vacuum step of a blank, which is the same stack with a layer of HfO₂, less this stack's. In trials with C alone, no chain of bonds joined the silica to the hafnia in 12 of 16 cells. The shift of such a cell is that of two separate faces with the oxide between them, and not of a bonded gate stack. About half of the carbon was free CO₂.", "check_against_measurements": "This method missed its check: for six elements, differences between mean shifts were 0.32 V off, where 0.25 was allowed and predicting no change gives 0.44. That supports a large change's direction, and not its size. The other quantities are unchecked. No measured shift was compared for C. Measured with Ti alone, in other stacks: about +0.25 V for 1 nm of its oxide (Maeng et al., Applied Physics Letters 96, 082905, 2010).", "limits": "There is no silicon channel, gate metal or fixed charge, and the layer was put at the interface by hand. The potentials have no explicit long-range electrostatics. PET-MAD's energies favour large dipoles more than r²SCAN's do, so it probably exaggerates differences between layers. The slab's free faces can set its gap. The melt's height is fixed by an assumed volume for each oxide, which the added thickness mostly repeats.", "note": "This is one small glass. Its step scatters from glass to glass by 0.6 to 1.2 V, depending on the layer, so only the mean of many is a prediction. A state's shares are as the DFT code divides it among the atoms, and another division would give other shares.", "zero_of_the_shifts": "The blank only adds HfO₂ to HfO₂, which should shift nothing, yet its vacuum step lies 0.26 ± 0.05 V from that of the stack with no layer, for an unknown cause. So the zero of these shifts is unsure by about that much, and those from the blank were mostly more negative than the measured ones. This layer's mean shift is negative from the blank and positive from the stack with no layer, so the calculation doesn't show which way it moves a threshold.", "threshold_shift_of_all_cells_V": {"mean": -0.143, "standard_error": 0.059, "cells": 124, "mean_from_the_stack_with_no_layer": 0.131}, "r2SCAN": {"vacuum_step_hafnia_less_silica_eV": -1.038, "slab_gap_eV": 2.9, "highest_filled_state_shares": {"Si": 0.0, "O": 0.93, "Hf": 0.06, "Ti": 0.01, "C": 0.0}, "lowest_empty_state_shares": {"Si": 0.02, "O": 0.2, "Hf": 0.01, "Ti": 0.77, "C": 0.0}, "threshold_shift_V": -0.567, "largest_force_left_eV_per_angstrom": 0.097, "dopants": {"C": {"effective_coordination_number": 2.99, "oxygen_bond_angstrom": 1.28, "share_of_its_oxygens_on_Si": 0.0, "share_of_its_oxygens_on_Hf": 1.0}, "Ti": {"effective_coordination_number": 4.05, "oxygen_bond_angstrom": 1.837, "share_of_its_oxygens_on_Si": 0.32, "share_of_its_oxygens_on_Hf": 0.72}}, "Si_O_Si_bridges": 42, "oxygens_on_one_Si": 12, "O_O_bonds": 0}, "structure_from_the_learned_potentials": {"cell_angstrom": [10.5, 10.5, 30.0], "elements": "Si Si O O Si O O Si O Si Si Si O O O O Si Si O O O O Si O O O O O Si O Si O O O O O Si O Si O Si O O O O O O O O O Si O Si Si Si Si O Si O O O O O Si Si O O O O O O Si O Hf O Hf O O O O O O O O O Hf O Hf Hf O O O O O O Hf Hf O Hf Hf O O O O O O Hf Hf O Hf Hf Hf O O Hf O Hf O O Hf O Hf O O Hf Hf O Hf O O O O O O Hf O O O O Hf O Hf O O O O O O O O Ti O C Ti O O Ti Ti Ti O Ti O O O O O C O", "tags": "011000010001101000101101010110100101011010111000000101110001111011010101222121111121211212211212111121122221112122212222222212112221112211221111111111111111111111111111", "positions_angstrom": [[4.136, 7.156, 6.684], [5.876, 8.941, 13.889], [6.676, 3.305, 13.704], [8.192, 3.64, 9.003], [0.783, 10.255, 6.336], [3.46, 0.611, 9.368], [5.888, 6.121, 8.903], [6.215, 6.918, 11.85], [10.328, 5.417, 8.281], [1.398, 2.364, 6.83], [1.23, 7.497, 6.256], [5.497, 4.715, 17.012], [9.183, 9.489, 12.006], [1.045, 3.868, 6.406], [2.726, 2.672, 10.591], [9.166, 0.664, 9.202], [3.33, 0.616, 7.761], [4.938, 7.411, 9.3], [7.71, 3.047, 11.464], [4.761, 0.127, 7.222], [6.444, 5.335, 11.968], [5.094, 5.138, 18.556], [5.347, 4.935, 7.881], [2.731, 0.232, 11.987], [4.253, 4.158, 8.79], [7.014, 4.214, 16.992], [7.31, 9.97, 7.437], [1.423, 6.363, 10.07], [9.029, 7.982, 11.377], [4.71, 5.647, 6.565], [8.825, 3.63, 10.462], [0.608, 2.029, 8.211], [0.932, 1.259, 5.701], [1.033, 0.566, 10.3], [3.703, 7.352, 8.243], [3.376, 5.147, 11.177], [5.804, 9.42, 7.506], [5.13, 3.236, 11.278], [9.968, 5.415, 12.426], [8.168, 1.87, 7.056], [10.473, 1.487, 9.578], [9.794, 10.191, 6.933], [9.603, 6.992, 12.557], [5.467, 7.82, 18.319], [2.456, 7.605, 12.123], [0.265, 6.257, 5.812], [1.03, 7.616, 7.885], [5.348, 8.243, 6.438], [2.071, 10.156, 7.355], [5.714, 8.797, 9.009], [7.937, 3.423, 7.429], [10.122, 2.695, 10.567], [8.584, 0.428, 7.68], [2.542, 1.047, 10.618], [3.877, 3.814, 10.395], [2.122, 6.129, 11.49], [6.418, 3.913, 7.252], [10.377, 4.962, 6.719], [2.784, 7.264, 5.828], [4.915, 7.314, 10.927], [9.73, 7.722, 9.912], [9.307, 5.076, 10.969], [8.901, 1.273, 13.562], [0.256, 6.779, 9.05], [6.405, 3.735, 12.14], [1.074, 5.291, 12.413], [2.973, 2.084, 7.132], [7.465, 7.658, 11.152], [0.846, 8.879, 5.485], [1.683, 5.762, 19.514], [8.918, 4.305, 6.474], [8.742, 10.133, 13.46], [3.575, 0.246, 24.451], [10.195, 7.244, 22.987], [6.061, 1.994, 22.687], [6.207, 5.504, 20.279], [6.058, 5.493, 22.694], [7.814, 2.201, 19.054], [2.696, 5.601, 17.138], [3.945, 10.403, 18.51], [2.226, 0.504, 20.663], [9.117, 8.966, 18.672], [0.81, 8.992, 22.695], [7.76, 7.768, 16.451], [0.807, 5.495, 22.7], [9.433, 8.744, 16.533], [10.145, 0.5, 20.647], [2.282, 1.995, 24.079], [8.596, 3.677, 17.942], [8.823, 3.743, 24.456], [8.784, 1.999, 22.492], [4.508, 3.669, 16.311], [4.631, 6.722, 20.633], [3.537, 2.001, 22.495], [5.008, 0.249, 20.926], [10.194, 3.744, 22.984], [0.318, 1.59, 16.392], [10.288, 4.821, 18.147], [9.051, 0.538, 18.974], [6.327, 1.715, 20.46], [6.06, 8.993, 22.692], [2.456, 8.773, 14.739], [8.177, 5.02, 19.48], [3.535, 8.992, 22.498], [3.573, 3.744, 24.454], [8.781, 5.493, 22.499], [2.281, 5.493, 24.084], [8.351, 8.585, 20.531], [10.462, 3.713, 20.88], [3.34, 9.971, 16.317], [2.28, 8.992, 24.082], [2.902, 4.225, 15.373], [8.823, 0.246, 24.446], [8.822, 7.244, 24.457], [7.53, 8.992, 24.08], [7.156, 7.184, 20.738], [10.198, 0.244, 22.979], [6.382, 3.743, 24.505], [3.532, 5.493, 22.497], [7.532, 1.995, 24.076], [3.572, 7.243, 24.452], [4.948, 0.244, 22.981], [6.384, 0.246, 24.505], [1.132, 3.742, 24.511], [1.026, 2.039, 20.329], [7.53, 5.492, 24.082], [2.273, 3.091, 19.176], [3.594, 6.858, 18.902], [1.135, 0.245, 24.505], [1.132, 7.246, 24.515], [6.382, 7.244, 24.508], [9.318, 0.29, 16.923], [9.992, 7.353, 20.855], [10.393, 2.097, 18.455], [4.944, 3.744, 22.98], [8.784, 8.99, 22.497], [5.764, 3.63, 20.889], [3.23, 8.074, 17.077], [0.81, 1.996, 22.692], [4.944, 7.242, 22.981], [6.143, 7.415, 13.4], [10.154, 5.528, 20.107], [2.665, 8.382, 19.708], [3.256, 0.749, 14.589], [1.138, 1.444, 14.471], [4.654, 9.377, 12.95], [5.326, 9.006, 15.436], [2.531, 5.968, 14.585], [0.434, 7.462, 16.386], [9.091, 2.872, 15.936], [2.116, 7.198, 15.853], [1.456, 3.368, 16.446], [2.4, 1.645, 14.312], [8.445, 2.931, 14.169], [1.657, 0.243, 16.903], [4.805, 0.911, 16.797], [3.406, 9.777, 20.485], [1.638, 4.429, 18.177], [2.903, 9.176, 12.935], [7.144, 9.882, 13.671], [5.974, 7.686, 16.662], [9.386, 4.361, 13.517], [5.395, 6.072, 16.11], [2.795, 2.803, 13.905], [7.523, 10.476, 20.241], [9.544, 9.411, 14.647], [4.663, 0.893, 18.059], [5.173, 1.79, 18.789]]}, "structure_after_r2SCAN": {"cell_angstrom": [10.5, 10.5, 30.0], "elements": "Si Si O O Si O O Si O Si Si Si O O O O Si Si O O O O Si O O O O O Si O Si O O O O O Si O Si O Si O O O O O O O O O Si O Si Si Si Si O Si O O O O O Si Si O O O O O O Si O Hf O Hf O O O O O O O O O Hf O Hf Hf O O O O O O Hf Hf O Hf Hf O O O O O O Hf Hf O Hf Hf Hf O O Hf O Hf O O Hf O Hf O O Hf Hf O Hf O O O O O O Hf O O O O Hf O Hf O O O O O O O O Ti O C Ti O O Ti Ti Ti O Ti O O O O O C O", "tags": "011000010001101000101101010110100101011010111000000101110001111011010101222121111121211212211212111121122221112122212222222212112221112211221111111111111111111111111111", "positions_angstrom": [[4.136, 7.156, 6.684], [5.924, 9.052, 13.785], [6.681, 3.32, 13.7], [8.192, 3.64, 9.003], [0.783, 10.255, 6.336], [3.46, 0.611, 9.368], [5.888, 6.121, 8.903], [6.233, 6.947, 11.832], [10.328, 5.417, 8.281], [1.398, 2.364, 6.83], [1.23, 7.497, 6.256], [5.703, 4.814, 16.86], [9.179, 9.55, 11.894], [1.045, 3.868, 6.406], [2.724, 2.695, 10.569], [9.166, 0.664, 9.202], [3.33, 0.616, 7.761], [4.938, 7.411, 9.3], [7.729, 3.1, 11.47], [4.761, 0.127, 7.222], [6.444, 5.366, 11.994], [5.314, 5.205, 18.411], [5.347, 4.935, 7.881], [2.734, 0.295, 11.983], [4.253, 4.158, 8.79], [7.242, 4.383, 16.81], [7.31, 9.97, 7.437], [1.418, 6.356, 10.063], [9.024, 8.03, 11.318], [4.71, 5.647, 6.565], [8.843, 3.656, 10.453], [0.608, 2.029, 8.211], [0.932, 1.259, 5.701], [1.036, 0.567, 10.288], [3.703, 7.352, 8.243], [3.378, 5.159, 11.176], [5.804, 9.42, 7.506], [5.142, 3.262, 11.273], [9.966, 5.48, 12.394], [8.168, 1.87, 7.056], [10.47, 1.49, 9.578], [9.794, 10.191, 6.933], [9.606, 7.058, 12.507], [5.571, 7.918, 18.188], [2.48, 7.634, 12.062], [0.265, 6.257, 5.812], [1.03, 7.616, 7.885], [5.348, 8.243, 6.438], [2.071, 10.156, 7.355], [5.714, 8.797, 9.009], [7.937, 3.423, 7.429], [10.128, 2.706, 10.561], [8.584, 0.428, 7.68], [2.536, 1.074, 10.6], [3.882, 3.828, 10.393], [2.129, 6.147, 11.48], [6.418, 3.913, 7.252], [10.377, 4.962, 6.719], [2.784, 7.264, 5.828], [4.916, 7.316, 10.923], [9.731, 7.746, 9.867], [9.33, 5.11, 10.934], [8.974, 1.347, 13.456], [0.256, 6.779, 9.05], [6.412, 3.763, 12.144], [1.07, 5.34, 12.417], [2.973, 2.084, 7.132], [7.469, 7.667, 11.092], [0.846, 8.879, 5.485], [1.872, 5.759, 19.394], [8.918, 4.305, 6.474], [8.801, 10.211, 13.356], [3.76, 0.26, 24.299], [10.38, 7.257, 22.836], [6.246, 2.008, 22.536], [6.398, 5.535, 20.154], [6.244, 5.507, 22.543], [7.94, 2.243, 18.88], [2.856, 5.6, 17.021], [4.04, 10.47, 18.386], [2.38, 0.503, 20.596], [9.29, 9.011, 18.51], [0.995, 9.006, 22.543], [7.855, 7.921, 16.299], [0.992, 5.508, 22.549], [9.566, 8.809, 16.392], [10.305, 0.509, 20.476], [2.467, 2.008, 23.928], [8.754, 3.729, 17.814], [9.008, 3.756, 24.304], [8.969, 2.013, 22.34], [4.738, 3.732, 16.177], [4.81, 6.746, 20.492], [3.722, 2.015, 22.344], [5.179, 0.259, 20.77], [10.38, 3.758, 22.833], [0.436, 1.642, 16.231], [10.465, 4.845, 18.028], [9.187, 0.585, 18.809], [6.479, 1.736, 20.306], [6.245, 9.007, 22.54], [2.557, 8.804, 14.636], [8.356, 5.034, 19.372], [3.72, 9.006, 22.347], [3.758, 3.757, 24.302], [8.966, 5.506, 22.347], [2.466, 5.506, 23.932], [8.548, 8.624, 20.376], [10.644, 3.713, 20.735], [3.417, 10.012, 16.218], [2.466, 9.006, 23.931], [3.101, 4.26, 15.28], [9.009, 0.26, 24.294], [9.007, 7.257, 24.306], [7.715, 9.006, 23.928], [7.336, 7.238, 20.58], [10.383, 0.258, 22.827], [6.567, 3.756, 24.353], [3.717, 5.506, 22.346], [7.717, 2.008, 23.924], [3.757, 7.256, 24.301], [5.133, 0.258, 22.829], [6.57, 0.259, 24.354], [1.317, 3.756, 24.36], [1.179, 2.03, 20.195], [7.715, 5.506, 23.931], [2.442, 3.069, 19.045], [3.734, 6.873, 18.787], [1.32, 0.258, 24.354], [1.317, 7.259, 24.363], [6.567, 7.258, 24.356], [9.429, 0.349, 16.763], [10.173, 7.372, 20.697], [10.538, 2.13, 18.308], [5.129, 3.757, 22.828], [8.969, 9.004, 22.345], [5.94, 3.656, 20.743], [3.324, 8.098, 16.96], [0.995, 2.009, 22.54], [5.13, 7.255, 22.83], [6.191, 7.506, 13.36], [10.342, 5.54, 19.99], [2.815, 8.397, 19.58], [3.362, 0.795, 14.499], [1.255, 1.514, 14.324], [4.717, 9.459, 12.812], [5.369, 9.125, 15.324], [2.71, 5.991, 14.472], [0.539, 7.471, 16.225], [9.214, 2.9, 15.829], [2.234, 7.215, 15.73], [1.647, 3.372, 16.327], [2.524, 1.698, 14.194], [8.476, 2.979, 14.108], [1.705, 0.227, 16.763], [4.848, 1.011, 16.668], [3.567, 9.794, 20.355], [1.805, 4.415, 18.057], [2.961, 9.205, 12.854], [7.203, 9.982, 13.596], [6.071, 7.804, 16.532], [9.351, 4.463, 13.494], [5.52, 6.172, 15.979], [2.946, 2.852, 13.804], [7.686, 10.51, 20.092], [9.649, 9.483, 14.503], [4.75, 0.97, 17.933], [5.292, 1.846, 18.663]]}, "run_times": ["melt and quench of 2 cells with the learned potential PET-MAD, 64 runs (168 atoms): 2,254 to 6,858 s each on 4 vCPUs (AMD EPYC, Intel Xeon).", "r²SCAN relaxation, 124 runs (168 atoms): 97 to 1,110 s each on 16 vCPUs (AMD EPYC, Intel Xeon).", "HSE06 single point, 4 runs (168 atoms): 434 to 783 s each on 16 vCPUs (AMD EPYC, Intel Xeon)."]}